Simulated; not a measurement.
{"property": "core-level binding energies and their shifts (XPS)", "surface": "bare TiN(100)", "species": "Ru(chd)(CO)3 (tricarbonyl(1,3-cyclohexadiene)ruthenium), adsorbed whole. 1 of its C is bonded to 1 Ti of the surface; 3 of its O are each bonded to 1 Ti of the surface.", "structure_from": "r²SCAN+rVV10 in our DFT code relaxed it, after a search with a learned potential. It's the lowest structure found in which the adsorbate stays whole, and its reactions, which may lead lower, weren't searched for. In that functional it lies at -1.61 eV from the clean slab and the free adsorbate.", "series": ["Core levels after adsorption of compounds of Ru on bare TiN(100), changing the ligands", "Core levels after adsorption of Ru(chd)(CO)3 on the metals, nitrides and oxides that meet in selective deposition, changing the surface"], "slab": "The slab was cut from the bulk crystal, with 4 atomic layers. The lowest 2 are held at the bulk's places. Here its cell has 52 Ti, 52 N, Ru, 9 C, 8 H and 3 O in all, on 1.16 nm², which makes 0.86 of the added species per nm².", "definition": "A binding energy is the energy that takes one electron out of that atom's core shell, with the other electrons relaxed and the nuclei held, as in the main line of an X-ray photoelectron spectrum (XPS). It counts from the Fermi level. For a shift from a gas, the clean face's work function is added. A shift is this line less the other, so that a positive one is a higher binding energy. Its initial-state part is the change in the depth of the shell's Kohn–Sham level without a hole, and its final-state part is the rest, which is negative where the hole is better screened. Satellites, multiplets and vibrations are left out.", "method": "Plane-wave PAW DFT in VASP 6.6.1, in r²SCAN, RPBE and PBEsol, all on that one structure, with a cutoff of 450 eV, real-space projectors, Gaussian smearing of 0.15 eV, a Γ-centred 3×3 mesh, and the Coulomb kernel cut off across the vacuum. The PAW files are Ti_sv, N_GW, Ru, C, H and O. Each energy is the difference of two self-consistent total energies, with and without the hole (ΔSCF). The hole is spherical and has no spin, and the rest of the core is frozen. The runs have no spin. The electron goes to the Fermi level. Our own classical correction, for a charge and its mirror image with the calculated dipole, takes out the repulsion of the hole's periodic images. Charges are Bader's, from critic2, and count the hole's own. They're only a rough guide to a shift, since a hole makes its atom's basin swell, and the border between two atoms of one element moves easily. So a species' gain of Bader electrons overstates what the hole draws from the slab, most of all where its atom is bonded to the surface. A bond here is a distance within about 0.4 Å of the sum of two covalent radii.", "scale": "The calculation gives only differences, so each functional is made to match one measured line of each element, which no shift depends on: Ru 3d5/2 at 280 eV from the Fermi level in ruthenium (as given by the X-Ray Data Booklet); O 1s at 539.9 eV in H2O gas (as given by Ozaki et al., 2016); C 1s at 290.84 eV in CH4 gas (as given by Wang and Chong, 2025); Ti 2p3/2 at 453.8 eV from the Fermi level in titanium (as given by the X-Ray Data Booklet); N 1s at 405.52 eV in NH3 gas (as given by Jana and Herbert, 2023).", "known_errors": "Our lab check was on faces of metals, clean and with atoms or small molecules. r²SCAN missed 19 measured shifts of the substrate's own top atoms by 0.07 eV on average, or 20% of their mean size (RPBE by 0.06 eV and PBEsol by 0.06 eV), and by 0.1 at most, and had the right sign in 15 of the 15 of 0.2 eV or more. It missed 34 binding energies by 0.20 eV on average, or 0.05% (RPBE by 0.26 eV and PBEsol by 0.27 eV), and by 0.7 at most. In a change of those from one species or surface to another it missed by 0.29 eV, or 23% of the changes' mean size. That met our own marks. It had no case like this one, with such a species on this sort of substrate, so these values' errors may be larger. A transition metal's own line in a compound is less sure: r²SCAN missed 6 measured shifts of Ti, Cr, Fe and Co between gases by 0.45 eV on average, or 18% (HSE06 by 0.30 eV). The scale of Ru and Ti is set in a metallic crystal, and carries over to other materials less well. On such scales r²SCAN's binding energies of gases were off from measurements by -0.1 to +0.1 eV for Sn, -1.2 to -0.3 eV for Ti, -1.1 to -0.3 eV for Cr, +0.3 to +0.4 eV for Fe and +0.2 to +0.9 eV for Co (at most 0.3%), and no other element was tested. A distance between such a line and another element's has that error too, and shifts between like compounds should be surer. On the molecules by which we chose the PAW files, r²SCAN's shifts differed on average from those of all-electron PySCF, whose whole core relaxes, by 0.34 eV for Ru (5%; 3 molecules; 0.07 eV in the final-state part alone), 0.03 eV for O (2%; 8 molecules; 0.05 eV in the final-state part alone), 0.05 eV for C (1%; 10 molecules; 0.03 eV in the final-state part alone), 0.09 eV for Ti (3%; 3 molecules; 0.10 eV in the final-state part alone) and 0.04 eV for N (1%; 8 molecules; 0.02 eV in the final-state part alone). In tests on Al, Cu or Ru, a line moved by 0.02 eV on average and 0.07 at most with the holes twice as far apart, at the same coverage (6 holes, in PBEsol); by 0.01 eV on average and 0.02 at most with a finer k-mesh (6 holes, in PBEsol); by 0.04 eV on average and 0.14 at most with a cutoff of 600 eV and exact projectors (6 holes, in r²SCAN). At the top of a tall species the holes' distance moved one by 0.11 eV. No thicker slab of a metal was tested. No shift of a surface species from a free molecule was checked against measurements, and such a one also has the error of the face's vacuum level. The lines are for this coverage, and include the field of the species in the other cells. In three PBEsol tests outside metals, a quarter of the coverage moved a line by 0.14 to 0.37 eV, or 14 to 27% of the species' change to the vacuum level. A line also depends on its structure: bonds 0.02 Å shorter moved one molecule's Hf 4f by 0.22 eV.", "substrate": {"about": "Its own lines are of a hole in a supercell of 128 atoms of the bulk crystal, at the slab's calculated lattice. The scales' crystals have lattices of their own, so even a pure metal's line can differ a little from the one that sets its scale.", "binding_energy_eV": {"Ti 2p3/2": {"r²SCAN": 454.73, "RPBE": 454.75, "PBEsol": 454.76}, "N 1s": {"r²SCAN": 397.22, "RPBE": 397.22, "PBEsol": 397.43}}, "clean_face's_work_function_eV": {"r²SCAN": 2.71, "RPBE": 2.63, "PBEsol": 2.91}, "work_function_with_the_species_in_r²SCAN_eV": 3.05}, "lines": [{"line": "Ru 3d5/2", "atom": "Ru1", "which_is": "Ru in Ru(chd)(CO)3, bonded to 7 C", "atoms_like_it_with_itself": 1, "bond_lengths_ang": {"C": "1.87 to 2.25"}, "height_over_the_clean_face's_outermost_heavy_atom_ang": 3.3, "binding_energy_eV": {"r²SCAN": 281.89, "RPBE": 281.72, "PBEsol": 281.59}, "shifts": [{"from": "free Ru(chd)(CO)3's Ru bonded to 7 C", "eV": {"r²SCAN": -2.81, "RPBE": -2.88, "PBEsol": -2.73}, "initial-state_part_in_r²SCAN_eV": -0.8, "final-state_part_in_r²SCAN_eV": -2.01}], "in_r²SCAN": {"bader_charge_without_and_with_the_hole_e": [0.71, 0.32], "species'_gain_of_bader_electrons_with_the_hole": 0.77, "correction_for_the_hole's_images_already_included_eV": -0.02}}, {"line": "O 1s", "atom": "O2", "which_is": "O in Ru(chd)(CO)3, bonded to C, and to Ti of the surface", "atoms_like_it_with_itself": 1, "bond_lengths_ang": {"C": [1.23], "surface Ti": [2.13]}, "height_over_the_clean_face's_outermost_heavy_atom_ang": 2.0, "binding_energy_eV": {"r²SCAN": 531.97, "RPBE": 531.85, "PBEsol": 531.99}, "shifts": [{"from": "free Ru(chd)(CO)3's O bonded to C", "eV": {"r²SCAN": -4.51, "RPBE": -4.54, "PBEsol": -4.31}, "initial-state_part_in_r²SCAN_eV": -1.94, "final-state_part_in_r²SCAN_eV": -2.57}], "in_r²SCAN": {"bader_charge_without_and_with_the_hole_e": [-1.24, -0.79], "species'_gain_of_bader_electrons_with_the_hole": 0.8, "correction_for_the_hole's_images_already_included_eV": -0.01}}, {"line": "O 1s", "atom": "O3", "which_is": "O in Ru(chd)(CO)3, bonded to C, and to Ti of the surface", "atoms_like_it_with_itself": 2, "bond_lengths_ang": {"C": [1.18], "surface Ti": [2.25]}, "height_over_the_clean_face's_outermost_heavy_atom_ang": 2.1, "binding_energy_eV": {"r²SCAN": 533.37, "RPBE": 533.2, "PBEsol": 533.31}, "shifts": [{"from": "free Ru(chd)(CO)3's O bonded to C", "eV": {"r²SCAN": -3.1, "RPBE": -3.17, "PBEsol": -2.98}, "initial-state_part_in_r²SCAN_eV": -0.76, "final-state_part_in_r²SCAN_eV": -2.34}], "in_r²SCAN": {"bader_charge_without_and_with_the_hole_e": [-1.25, -0.79], "species'_gain_of_bader_electrons_with_the_hole": 0.74, "range_of_the_like_atoms'_initial-state_shifts_from_this_one_eV": [0.0, 0.19], "correction_for_the_hole's_images_already_included_eV": -0.01}}, {"line": "C 1s", "atom": "C4", "which_is": "C in Ru(chd)(CO)3, bonded to O and Ru, and to Ti of the surface", "atoms_like_it_with_itself": 1, "bond_lengths_ang": {"O": [1.23], "Ru": [2.03], "surface Ti": [2.15]}, "height_over_the_clean_face's_outermost_heavy_atom_ang": 1.9, "binding_energy_eV": {"r²SCAN": 284.92, "RPBE": 284.85, "PBEsol": 285.08}, "shifts": [{"from": "free Ru(chd)(CO)3's C bonded to O and Ru", "eV": {"r²SCAN": -5.46, "RPBE": -5.29, "PBEsol": -5.09}, "initial-state_part_in_r²SCAN_eV": -1.76, "final-state_part_in_r²SCAN_eV": -3.7}], "in_r²SCAN": {"bader_charge_without_and_with_the_hole_e": [0.52, -0.18], "species'_gain_of_bader_electrons_with_the_hole": 1.08, "correction_for_the_hole's_images_already_included_eV": 0.0}}, {"line": "C 1s", "atom": "C5", "which_is": "C in Ru(chd)(CO)3, bonded to O and Ru", "atoms_like_it_with_itself": 2, "bond_lengths_ang": {"O": [1.18], "Ru": [1.88]}, "height_over_the_clean_face's_outermost_heavy_atom_ang": 2.5, "binding_energy_eV": {"r²SCAN": 286.3, "RPBE": 286.09, "PBEsol": 286.31}, "shifts": [{"from": "free Ru(chd)(CO)3's C bonded to O and Ru", "eV": {"r²SCAN": -4.03, "RPBE": -4.0, "PBEsol": -3.81}, "initial-state_part_in_r²SCAN_eV": -0.67, "final-state_part_in_r²SCAN_eV": -3.36}], "in_r²SCAN": {"bader_charge_without_and_with_the_hole_e": [0.78, 0.07], "species'_gain_of_bader_electrons_with_the_hole": 0.98, "range_of_the_like_atoms'_initial-state_shifts_from_this_one_eV": [0.0, 0.13], "correction_for_the_hole's_images_already_included_eV": 0.0}}, {"line": "C 1s", "atom": "C6", "which_is": "C in Ru(chd)(CO)3, bonded to H, 2 C and Ru", "atoms_like_it_with_itself": 4, "bond_lengths_ang": {"H": [1.09], "C": [1.43, 1.51], "Ru": [2.25]}, "height_over_the_clean_face's_outermost_heavy_atom_ang": 4.1, "doubt": "With a hole in every cell the work function is under 2 eV, so the species probably draws too many electrons. In one such test, putting the holes twice as far apart cut those by 30%, and the line by 0.11 eV. The hole draws much of an electron from the slab, although it lies over 4 Å above the surface. That state may be weak in a spectrum, whose main line would then lie higher.", "binding_energy_eV": {"r²SCAN": 284.72, "RPBE": 284.7, "PBEsol": 284.78}, "shifts": [{"from": "free Ru(chd)(CO)3's C bonded to H, 2 C and Ru (the one at 290.13 eV in r²SCAN, 1.43, 1.51 and 2.22 Å from its heavy neighbours)", "eV": {"r²SCAN": -2.7, "RPBE": -2.74, "PBEsol": -2.61}, "initial-state_part_in_r²SCAN_eV": -0.73, "final-state_part_in_r²SCAN_eV": -1.97}], "in_r²SCAN": {"bader_charge_without_and_with_the_hole_e": [-0.1, -1.16], "species'_gain_of_bader_electrons_with_the_hole": 0.75, "range_of_the_like_atoms'_initial-state_shifts_from_this_one_eV": [-0.29, 0.46], "correction_for_the_hole's_images_already_included_eV": -0.05}}, {"line": "C 1s", "atom": "C7", "which_is": "C in Ru(chd)(CO)3, bonded to 2 H and 2 C", "atoms_like_it_with_itself": 2, "bond_lengths_ang": {"H": [1.09, 1.1], "C": [1.51, 1.53]}, "height_over_the_clean_face's_outermost_heavy_atom_ang": 4.9, "doubt": "With a hole in every cell the work function is under 2 eV, so the species probably draws too many electrons. In one such test, putting the holes twice as far apart cut those by 30%, and the line by 0.11 eV. The hole draws much of an electron from the slab, although it lies over 4 Å above the surface. That state may be weak in a spectrum, whose main line would then lie higher.", "binding_energy_eV": {"r²SCAN": 285.66, "RPBE": 285.64, "PBEsol": 285.61}, "shifts": [{"from": "free Ru(chd)(CO)3's C bonded to 2 H and 2 C", "eV": {"r²SCAN": -2.23, "RPBE": -2.26, "PBEsol": -2.14}, "initial-state_part_in_r²SCAN_eV": -0.92, "final-state_part_in_r²SCAN_eV": -1.31}], "in_r²SCAN": {"bader_charge_without_and_with_the_hole_e": [0.05, -1.07], "species'_gain_of_bader_electrons_with_the_hole": 0.63, "range_of_the_like_atoms'_initial-state_shifts_from_this_one_eV": [0.0, 0.19], "correction_for_the_hole's_images_already_included_eV": -0.16}}, {"line": "Ti 2p3/2", "atom": "Ti8", "which_is": "surface Ti bonded to 5 N, and to C of the species", "atoms_like_it_with_itself": 1, "bond_lengths_ang": {"N": [2.14, 2.15, 2.17, 2.2, 2.27], "species C": [2.15]}, "height_over_the_clean_face's_outermost_heavy_atom_ang": 0.2, "binding_energy_eV": {"r²SCAN": 454.76, "RPBE": 454.75, "PBEsol": 454.75}, "shifts": [{"from": "the substrate's own line", "eV": {"r²SCAN": 0.04, "RPBE": 0.0, "PBEsol": -0.01}, "initial-state_part_in_r²SCAN_eV": 0.07, "final-state_part_in_r²SCAN_eV": -0.03}], "in_r²SCAN": {"bader_charge_without_and_with_the_hole_e": [1.82, 1.44], "correction_for_the_hole's_images_already_included_eV": 0.0}}, {"line": "Ti 2p3/2", "atom": "Ti9", "which_is": "surface Ti bonded to 5 N, and to O of the species", "atoms_like_it_with_itself": 3, "bond_lengths_ang": {"N": [2.03, 2.1, 2.11, 2.11, 2.12], "species O": [2.45]}, "height_over_the_clean_face's_outermost_heavy_atom_ang": -0.1, "binding_energy_eV": {"r²SCAN": 454.91, "RPBE": 454.9, "PBEsol": 454.9}, "shifts": [{"from": "the substrate's own line", "eV": {"r²SCAN": 0.18, "RPBE": 0.14, "PBEsol": 0.14}, "initial-state_part_in_r²SCAN_eV": 0.27, "final-state_part_in_r²SCAN_eV": -0.09}], "in_r²SCAN": {"bader_charge_without_and_with_the_hole_e": [1.87, 1.49], "range_of_the_like_atoms'_initial-state_shifts_from_this_one_eV": [-0.04, 0.08], "correction_for_the_hole's_images_already_included_eV": 0.0}}], "agreement_of_the_functionals": {"shifts_whose_sign_they_agree_on": 8, "shifts_whose_sign_they_disagree_on": 0, "other_shifts_within_0.1_eV_of_zero_in_one_or_more": 1, "their_mean_span": "0.16 eV, or 6% of the shifts' mean size"}, "clean_face's_top_atoms'_binding_energies_in_r²SCAN_eV": ["Ti bonded to 5 N, 0.2 Å deep: 454.80", "Ti bonded to 6 N, 2.2 Å deep: 454.55"], "structure": {"about": "In Å, with z along the outward normal. The atoms with lines are numbered, and the rest of the species and the slab's nearest atoms follow.", "cell_ang": [[10.77, 0.0, 0.0], [0.0, 10.77, 0.0], [0.0, 0.0, 23.0]], "atoms": ["Ru1 0.00 0.00 0.00", "O2 1.15 2.42 -1.29", "O3 -1.84 -2.13 -1.16", "C4 0.53 1.36 -1.41", "C5 -1.12 -1.25 -0.84", "C6 -1.62 1.35 0.80", "C7 0.36 2.68 1.58", "Ti8 -0.17 0.31 -3.15", "Ti9 2.31 -1.43 -3.42", "C -1.05 2.74 1.00", "C -1.32 0.31 1.73", "C 0.02 0.24 2.16", "C 0.87 1.25 1.61", "H 0.37 3.08 2.60", "H 1.04 3.30 1.00", "H -1.72 3.31 1.65", "H -1.05 3.26 0.04", "H -2.59 1.30 0.32", "H -2.04 -0.46 2.00", "H 0.37 -0.58 2.79", "H 1.94 1.14 1.80", "C 1.50 -1.01 -0.48", "O 2.40 -1.58 -0.98", "N 2.29 -1.40 -5.45", "N 2.71 -3.49 -3.35", "N 1.94 0.64 -3.40", "N 4.38 -0.99 -3.34", "N 0.24 -1.84 -3.36", "Ti 1.47 2.77 -3.37", "N -0.67 2.38 -3.42", "N -2.29 -0.14 -3.35", "Ti -1.86 -2.22 -3.41", "N -0.19 0.26 -5.42", "Ti 2.70 -3.47 -5.49", "Ti 4.35 -0.99 -5.48", "Ti 0.22 -1.78 -5.46", "Ti 1.85 0.66 -5.46", "Ti 4.78 -3.06 -3.48", "Ti 0.63 -3.90 -3.48", "Ti 3.95 1.08 -3.48", "Ti -2.70 1.92 -3.48", "N 6.84 -2.65 -3.34", "Ti -0.60 2.29 -5.48", "N -1.44 -4.30 -3.34", "Ti -2.23 -0.16 -5.47", "N 1.04 4.82 -3.33", "N 3.54 3.16 -3.33"]}, "run_times": ["the ground state of a slab in VASP, in PBEsol and then RPBE and then r²SCAN (125 atoms): 2,174 s on 16 vCPUs (AMD EPYC).", "a core hole of a slab in VASP, in PBEsol and then RPBE and then r²SCAN, 9 runs (125 atoms): 2,657 to 5,668 s each on 16 vCPUs (AMD EPYC, Intel Xeon)."]}